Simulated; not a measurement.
{"formula": "CaNiPtO4", "space_group": "Imma", "property": "orbital make-up of the electronic states", "method": {"name": "r²SCAN+U (U = 2.4 eV on Ni), with Löwdin's projections of the states", "program": "our DFT code", "known_error": "In our tests on eleven compounds of Cr to Ni, VASP's U, which acts on other orbitals than our DFT code's, gave the d states 1 to 9 points more of the valence edge, in one made the lowest empty state another band's, and moved the d states' centre up by up to 0.4 eV and the anion's p down by up to 0.6 in the five where those were compared, while another choice of orbitals often changes a share by 10 to 60% of itself."}, "notes": ["Our DFT code projects the states on free atoms' orbitals, made orthogonal by Löwdin's method, and our own script averages over energy, so counts and shares are approximate.", "A shell's centre is the mean energy of the middle 80% of its filled states, over all its element's atoms, and its marks are the means around their 10% and 90% points. Its count includes its share of the bonds, so a formally empty shell has one too.", "What a shell has below the lowest energy that is counted, as in the 2s bands of N, O and F, is left out, so its count can be short.", "Energies are from the valence-band top, and states are counted down to −12 eV. A shell may have gaps between its marks, so its centre is a mean and needn't be a level. Weight in a distant band can pull a mark far out, and the centre too.", "The U lowers the filled states of the shell that it acts on and raises the empty ones, so these figures depend on its size.", "The shares of the highest filled and the lowest empty state are means over any states that are degenerate with them. Those within 0.3 eV can differ, since a flatter band nearby can outweigh that state.", "The rest of the states lies in shells that aren't named, such as most elements' outer s, or in no orbital, as between the atoms. Most metals' empty p shells aren't projected on, so their neighbours' counts and shares take in part of that weight.", "The empty d shell of Ca is projected on for the shares, and not for the counts.", "The d shell of Ca is wide enough to take in part of the neighbours' states, so its weight in the filled states can be too high.", "These states are calculated without spin–orbit coupling, which would split Pt 5d.", "The remaining notes are on the crystal's structure and ground state.", "In our tests on oxides of divalent Mn or Ni, the gap in r²SCAN with a U was mostly too narrow, by up to 1.8 eV.", "r²SCAN+U can choose the wrong magnetic order, or give one to a crystal that really has none."], "values": {"filled_shells": {"Ni 3d": {"electrons_per_atom": 8.2, "centre_eV": -3.1, "lower_mark_eV": -5.6, "upper_mark_eV": -1.5}, "Pt 5d": {"electrons_per_atom": 7.6, "centre_eV": -4.13, "lower_mark_eV": -7.1, "upper_mark_eV": -1.1}, "O 2p": {"electrons_per_atom": 5.1, "centre_eV": -3.85, "lower_mark_eV": -6.7, "upper_mark_eV": -1.3}}, "shares_within_0.3_eV_of_the_valence_band_top_percent": {"O 2p": 67, "Ni 3d": 18, "Pt 5d": 12, "Ca 3d": 2, "the rest": 2}, "shares_within_0.3_eV_of_the_conduction_band_bottom_percent": {"Pt 5d": 48, "O 2p": 32, "Ca 3d": 5, "Ni 3d": 1, "the rest": 14}, "shares_of_the_highest_filled_state_percent": {"O 2p": 68, "Ni 3d": 16, "Pt 5d": 13, "Ca 3d": 1, "the rest": 1}, "shares_of_the_lowest_empty_state_percent": {"Pt 5d": 47, "O 2p": 31, "Ca 3d": 5, "Ni 3d": 2, "the rest": 16}}, "structure": {"cell": {"a": 6.098, "b": 6.235, "c": 9.171}, "sites": [["Ca", "4e", 0, 0.25, 0.6374], ["Ni", "4c", 0.25, 0.25, 0.25], ["Pt", "4a", 0, 0, 0], ["O", "8h", 0, 0.0282, 0.2206], ["O", "8i", 0.2129, 0.25, 0.0159]], "relaxed_in": "r²SCAN+U (U = 2.4 eV on Ni)", "starting_structure": "a calculated one from the Alexandria database"}, "ground_state": {"method": "r²SCAN+U", "program": "our DFT code", "energy_above_hull_meV_per_atom": 66, "magnetic_order": "antiferromagnetic"}, "run_times": {"this_property": ["Our DFT code, r²SCAN+U single point with density of states, 2 runs (28 atoms, 48 k-points, 486-point k-mesh for the density of states, spin-polarised): 89 s to 2.1 min each on 16 vCPUs (AMD EPYC).", "Of these, the runs added for the analysis of the shells (methods run: r²SCAN+U) used 24 vCPU-minutes.", "Of these, the runs added for the analysis of the band edges (methods run: r²SCAN+U) used 33 vCPU-minutes.", "A calculation may also rest on runs that weren't added for it."]}}